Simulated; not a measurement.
{"film": "amorphous In–Ga–Zn oxide (In:Ga:Zn = 4:1:1)", "defect": "one added H", "method": "Plane-wave PAW DFT in VASP 6.6.1, with the potentials In_d, Ga_d_GW, Zn, O and H, at 450 eV, in a periodic amorphous cell of about 72 metal atoms, made self-consistent at the one k-point (¼, ¼, ¼). Each run begins with a rough one in PBEsol, which in a charged cell gives a BRMIX warning, as it starts from neutral atoms. Every run is a single point at a structure that r²SCAN relaxed in our DFT code, in a cell that a learned potential had quenched. A defect's structure is a minimum from a search about one site. It needn't be the lowest there, nor its charge the stable one. The cell has one defect for about 100 O, and a uniform background cancels any charge. Its O are matched to the perfect film's by the least movement, which also names any vacant site, and a distance from the defect is from the nearest of that site and its H. r²SCAN and LAK are meta-GGAs, and HSE06 is a screened hybrid. A shift is a core electron's binding energy, as XPS sees it, less its element's mean in the perfect cell. An initial-state shift has no hole, and is that of the depth of r²SCAN's 1s level, for the metals too. A shift with the hole comes from the cost in total energy of taking an electron from one atom's O 1s, In 3d, Ga 2p or Zn 2p shell and out of the cell, while the valence electrons relax, without spin, and the atoms and the other core electrons are held. That cost less the 1s level's depth is set against its mean over eight O, or two atoms of that metal, drawn at random from the perfect cell, and the difference is added to the initial-state shift. A defect's cell is aligned with the perfect one on the levels of the half of the atoms that lie furthest from the defect. The atoms described are any hydroxyl's O, the nearest metal to any H on metal and, where electrons are trapped, the nearby metal or pair of metals whose spheres gain most s electrons in r²SCAN. Beside an H, those must also match the metals that hold the electrons in our DFT code. If that leaves no O or no metal, the most changed one is added, which is that within 4 Å whose 1s level the defect moves most, up or down. In, Ga and Zn count as bonded to O within 2.65, 2.35 and 2.5 Å, and to H within 2.45, 2.2 and 2.25, and H to O within 1.3.", "film's_making": "The film is modelled by 7 cubic, periodic and stoichiometric cells of 174 atoms, with no surface and no hydrogen of their own. A learned potential cooled each from a melt, at 10 K/ps from 1,900 to 700 K, at no pressure. 1 more of this film's cells was dropped for beginning to crystallise. r²SCAN relaxed the cells to zero pressure, though a cube keeps a shear stress of about 1 GPa, and aged them: it put a vacancy (neutral, and +2) or a proton at each O, or a hydride beside each metal atom, relaxed, undid that and relaxed again, and kept any form that was over 0.04 eV lower with no O–O or metal–metal bond. A wider search can still find lower ones. A sputtered or ALD film isn't made so, and its structure may differ.", "known_errors": "An initial-state shift can have the wrong sign beside a defect: in our first 450 or so defects, r²SCAN's hole added 0.4 to 1.0 eV at a hydroxyl, and took 0.3 to 1.0 eV from a metal with trapped electrons, 0.2 ± 0.1 from a hydride's metal and 0.1 ± 0.2 from an O beside a vacancy. Beside a charged defect that was alone, with no free carriers, the shifts would be roughly 0.2 eV higher for each positive charge and lower for each negative one, which can be 100% of them, and that isn't added. The few drawn atoms leave the zero of the shifts with a hole unsure by about 0.04 eV, or 8% of a shift of 0.5 eV. In five defects' cells, a cutoff of 600 eV or four k-points moved r²SCAN's shifts by at most 0.01 eV, or 2% of their mean size. Between gases, such shifts were within about 5% of those of PySCF with all electrons, though each metal had only two or three gases. No larger cell was tried, and no second code has repeated a film.", "lab_check": "Against hydroxyls' measured O 1s shifts in eight crystalline hydroxides and oxyhydroxides, r²SCAN's were 14% (0.16 eV) off on average, mostly too small, which passes our bar of 25%. LAK's and HSE06's were 12% off. In amorphous InGaZnO₄, ZnGa₂O₄ and ZnAl₂O₄, seven separations of O 1s from a metal's line, less the same in that metal's own oxide, were 92% (0.23 eV) off in r²SCAN, which misses that bar, though the sources themselves scatter by 0.1 to 0.3 eV. The shifts of metal–metal bonds in GaSe and InSe had the right sign and were 33% too small, but are too few for a test. No shift at a vacancy or a hydride was checked.", "series": "XPS shifts: added H atoms in amorphous In–Ga–Zn oxide (In:Ga:Zn = 4:1:1)", "cell": {"name": "cell 7, site 130", "atoms_with_no_defect": "In48 Ga12 Zn12 O102", "side_Å": 13.24, "film's_density_g/cm³": 6.37}, "charge": "−1", "hydrogen_is": "a hydroxyl", "atoms_within_4_Å_of_the_defect_or_described_below,_by_their_numbers_in_this_cell,_xyz_in_Å": "H 174: 0.00 0.00 0.00; O 113: 0.96 -0.08 0.10; O 157: -0.32 -1.53 -1.80; In 39: -1.00 2.09 1.23; In 25: 1.38 -0.40 2.25; O 145: -2.30 0.77 -1.15; In 26: 1.45 2.24 -0.30; In 19: -0.52 -2.65 -0.02; In 4: 1.55 -0.72 -2.12; O 100: 0.03 -1.97 1.98; Ga 51: -1.49 -0.26 -2.44; O 116: -2.34 -1.58 0.70; O 130: 2.28 1.16 -1.94; O 165: -2.06 0.79 2.56; Zn 62: -1.85 -1.38 2.68; O 135: -0.34 0.83 -3.43; Ga 57: -3.56 -0.23 -0.01; O 84: 3.27 -0.78 1.48; O 93: 1.38 -3.58 0.15; O 77: 0.30 3.42 -1.72; O 129: 0.60 0.99 3.70; O 125: 3.31 -1.68 -1.40", "about_this_form": ["This form is a minimum in r²SCAN, but not in HSE06. Relaxing it in HSE06 in our DFT code led to another structure, with a move of 0.6 Å and a formation energy about 0.1 eV lower. All values here, HSE06's included, are at r²SCAN's structure.", "A wider search in r²SCAN has since found a lower form at this site and charge.", "In r²SCAN this form's highest filled level lies over the conduction edge or within 0.3 eV of it, so in a larger cell the band may take its electrons.", "Its H is bonded as at charge +1, and metals nearby trap the two further electrons. Except in Ga-rich films with no In, such forms nearly always lie over their site's form at +1 in HSE06, even with the Fermi level at the conduction edge."], "atoms": [{"line": "O 1s of atom 113", "is": "a hydroxyl's O", "neighbours_(and_how_many_O_each_metal_has)": "In at 2.21 Å (5 O), In at 2.39 Å (5 O), In at 2.41 Å (5 O); H at 0.968 Å", "from_the_defect_Å": 0.97, "in_the_perfect_film": "In at 2.04 Å (5 O), In at 2.05 Å (5 O), In at 2.13 Å (6 O)", "moved_from_there_Å": 1.42, "initial-state_shift_in_r²SCAN_eV": 0.87, "of_which_the_change_from_the_perfect_film_eV": 0.69, "shift_with_the_hole_eV": {"r²SCAN": 1.31, "LAK": 1.43, "HSE06": 1.29}}, {"line": "In 3d of atom 39", "is": "a metal with a share of the trapped electrons", "neighbours": "O at 2.13, 2.15 and 2.23 Å; nearest metal In at 2.89 Å", "from_the_defect_Å": 2.62, "in_the_perfect_film": "O at 2.04, 2.08, 2.14, 2.15 and 2.54 Å; nearest metal Zn at 3.35 Å", "moved_from_there_Å": 0.29, "s_electrons_gained_in_r²SCAN": 0.18, "initial-state_shift_in_r²SCAN_eV": 0.66, "of_which_the_change_from_the_perfect_film_eV": 0.05, "shift_with_the_hole_eV": {"r²SCAN": -0.01, "LAK": -0.03, "HSE06": -0.02}}, {"line": "In 3d of atom 26", "is": "a metal with a share of the trapped electrons", "neighbours": "O at 2.13, 2.17, 2.22, 2.32 and 2.41 Å; nearest metal In at 2.89 Å", "from_the_defect_Å": 2.69, "in_the_perfect_film": "O at 2.05, 2.11, 2.12, 2.14 and 2.24 Å; nearest metal In at 3.06 Å", "moved_from_there_Å": 0.27, "s_electrons_gained_in_r²SCAN": 0.05, "initial-state_shift_in_r²SCAN_eV": 0.41, "of_which_the_change_from_the_perfect_film_eV": 0.35, "shift_with_the_hole_eV": {"r²SCAN": -0.14, "LAK": -0.2, "HSE06": -0.19}}], "other_atoms_within_4_Å": {"columns": "the atom (and its neighbours), its distance from the defect in Å, its initial-state shift in r²SCAN, and the change in that from the perfect film, in eV", "rows": ["O 157 (In2Ga) 2.38 0.29 -0.06", "In 25 (5 O, was 6 O) 2.67 0.34 0.47", "O 145 (Ga3, was InGa3) 2.68 0.60 -0.20", "In 19 (5 O) 2.70 0.17 0.27", "In 4 (5 O, was 4 O) 2.72 0.14 -0.06", "O 100 (In3Zn) 2.79 0.03 0.09", "Ga 51 (4 O) 2.87 0.03 -0.10", "O 116 (In2GaZn) 2.91 0.09 0.17", "O 130 (In3, was In4) 3.21 -0.27 -0.40", "O 165 (In3Zn) 3.38 0.11 -0.04", "Zn 62 (5 O) 3.54 -0.04 0.07", "O 135 (InGaZn) 3.55 0.38 0.04", "Ga 57 (5 O) 3.56 0.01 0.02", "O 84 (In3) 3.67 -0.18 0.17", "O 93 (In3Ga) 3.84 0.34 0.10", "O 77 (In3Zn) 3.84 -0.21 -0.24", "O 129 (In4) 3.87 0.17 0.22", "O 125 (In4) 3.96 0.60 0.26"]}, "initial-state_shifts_in_r²SCAN_of_the_cell's_101_O_other_than_a_hydroxyl's": {"mean_change_from_the_perfect_film_of_the_12_within_4_Å_eV": 0.01, "greatest_eV": {"here": 0.74, "at_the_same_sites_in_the_perfect_film": 0.93}, "number_over_+0.8_eV": {"here": 0, "at_the_same_sites_in_the_perfect_film": 1}}, "rough_addition_to_the_shifts_beside_the_defect_if_it_were_alone,_with_no_background_or_free_carriers,_as_a_point_charge_in_the_film's_calculated_static_permittivity_eV": -0.18, "mean_seconds_for_one_hole_on_16_vCPUs,_with_the_last_two_starting_from_r²SCAN's_orbitals": {"the start in PBEsol": 264, "r²SCAN": 399, "LAK": 528, "HSE06": 3169}, "run_times": ["r²SCAN ground state, with core levels and field gradients, in VASP, 2 runs (174 to 175 atoms): 529 to 700 s each on 16 vCPUs (AMD EPYC, Intel Xeon).", "single points with a core hole in r²SCAN, then LAK, then HSE06, in VASP, 3 runs (175 atoms): 3,776 to 5,318 s each on 16 vCPUs (AMD EPYC, Intel Xeon).", "LAK ground state, with core levels and field gradients, in VASP (175 atoms): 586 s on 16 vCPUs (Intel Xeon).", "HSE06 ground state, with core levels and field gradients, in VASP (175 atoms): 3,575 s on 16 vCPUs (AMD EPYC)."]}